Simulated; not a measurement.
{"material": "amorphous Sn₄₈Zn₃₄In₁₈ oxide", "family": "amorphous oxide semiconductors", "design": {"base": "Sn", "second": "Zn", "second_percent": 34, "third": "In", "third_percent": 18, "fourth": null, "fourth_percent": 0}, "nominal_atomic_percent": {"In": 7.0, "O": 61.09, "Sn": 18.68, "Zn": 13.23}, "method": "One cell of this glass, which learned potentials quenched from the melt and DFT then relaxed. One cell's values scatter about the glass's. Springs kept the hot anions from pairing. So fast a quench leaves more disorder than a real glass has, and the composition may really crystallise or unmix. VASP then calculated the cells in r²SCAN+rVV10 at one k-point, without spin. A cell counts as relaxed if no force is over 0.15 eV/Å. A learned potential proposes how the ions follow a strain or a field, and directions in which it slides are pinned. That can leave one cell's modulus a fifth too high. The moduli are Voigt's averages, an upper bound. Neighbours are counted within 1.32 times the cation's usual distance to its three nearest anions, and their means are over the cations. The mean bond length averages each kind of bond's median. The formation energy is from the elements' crystals and molecules, whose runs had their own cutoff and k-meshes, with no correction. The electrons' responses are plain r²SCAN's. ε∞ is from our DFT code, by perturbation theory on a 3×3×3 mesh, with the cells as VASP had relaxed them. The ions' part of κ is VASP's, with Born charges from a finite field at one k-point. The spectrum is VASP's, of independent electrons on a 3×3×3 mesh, with the empty bands raised by HSE06's shift. Tauc's line is fitted where α is 30,000 to 200,000 per cm, and no gap is given where it ends well below the cells' lowest transitions. The index is at 633 nm, from our DFT code's ε∞, with that spectrum's dispersion.", "check_against_measurements": {"summary": "Against measurements on dense films and bulk glasses of oxides and oxynitrides, this method's mean error, and its root-mean-square error in a change, were: density 1% low and 5% (45 cases); Young's modulus 18% low and 21% (29 cases); index 1% high and 3% (34 cases); dielectric constant κ 3% low and 37% (76 cases); Tauc gap 13% low and 23% (31 cases, and 1 with no value). Over amorphous materials of all sorts, they were 1% high and 2% for 50 bond lengths, and 1% high and 13% for 53 coordination numbers. No formation energy or thermal conductivity was compared. Those cases had ε∞ from VASP's finite field at one k-point, so the index and κ with our DFT code's ε∞ haven't been compared with measurements.", "properties": {"density": {"bar": "met", "least_change_taken_as_resolved": "12%"}, "Young's modulus": {"bar": "missed, with an error in a change of 21% (23% among films), against a bar of 11% and 64% for predicting no change", "least_change_taken_as_resolved": "26%"}, "refractive index": {"bar": "missed, with an error in a change of 4.1% among films, against a bar of 3.5% and 19% for predicting no change", "least_change_taken_as_resolved": "7%"}, "dielectric constant κ": {"bar": "missed, with an error in a change of 37% (45% among films), against a bar of 15% and 90% for predicting no change", "least_change_taken_as_resolved": "57%"}, "mean bond length": {"bar": "missed, with an error in a change of 2.7% among films, against a bar of 2% and 22% for predicting no change", "least_change_taken_as_resolved": "4%"}, "mean coordination number": {"bar": "missed, with an error in a change of 13% (15% among films), against a bar of 10% and 69% for predicting no change", "least_change_taken_as_resolved": "17%"}}}, "atoms_in_the_cell": {"In": 6, "O": 61, "Sn": 19, "Zn": 14}, "density_g_per_cm3": 6.346, "youngs_modulus_gpa": 125.405, "mean_coordination": 5.333, "mean_bond_length_angstrom": 2.061, "formation_energy_ev_per_atom": -1.723, "static_dielectric_constant": 13.426, "refractive_index": 2.128, "bulk_modulus_gpa": 120.45, "shear_modulus_gpa": 47.27, "electronic_dielectric_constant": 4.275, "hse06_gap_between_levels_at_gamma_ev": 2.194, "failures": [], "structure_from_the_learned_potential": {"cubic_cell_side_angstrom": 10.836, "positions_angstrom": {"In": [[9.92, 0.015, 0.238], [2.146, 4.251, 1.658], [3.703, 7.456, 1.592], [6.757, 9.004, 3.68], [9.21, 3.715, 5.627], [2.282, 5.724, 9.695]], "O": [[5.919, 4.191, 9.671], [2.608, 3.97, 3.902], [9.172, 5.919, 4.931], [9.194, 4.895, 2.523], [6.358, 5.821, 4.16], [0.606, 7.625, 6.467], [2.336, 2.134, 2.011], [3.79, 8.546, 7.685], [5.938, 6.883, 7.058], [6.025, 1.346, 0.031], [7.657, 4.656, 6.879], [8.11, 7.759, 2.791], [4.856, 4.131, 5.97], [8.002, 3.015, 3.953], [9.225, 1.723, 10.112], [0.311, 5.236, 9.182], [0.217, 4.578, 6.419], [3.115, 4.761, 8.023], [1.152, 0.713, 10.671], [4.239, 6.848, 10.403], [10.584, 8.371, 4.072], [5.219, 9.333, 4.964], [3.292, 4.169, 10.748], [5.48, 3.428, 3.09], [6.704, 9.897, 8.013], [0.757, 2.459, 8.457], [10.343, 10.622, 5.268], [9.757, 0.863, 2.186], [1.696, 7.765, 9.223], [2.91, 8.373, 3.203], [6.694, 5.771, 1.191], [3.262, 6.315, 5.264], [0.376, 9.599, 1.518], [1.734, 6.428, 0.845], [4.057, 1.228, 4.404], [8.963, 7.368, 7.427], [0.082, 2.974, 3.897], [1.742, 0.076, 3.43], [4.079, 10.636, 2.062], [5.778, 8.469, 1.717], [1.638, 2.014, 5.958], [3.849, 1.617, 8.585], [10.052, 9.073, 9.878], [0.166, 3.563, 0.869], [1.23, 10.622, 7.942], [6.552, 1.443, 5.825], [9.308, 2.014, 6.785], [7.819, 3.053, 1.349], [6.817, 1.97, 8.351], [7.464, 7.224, 9.712], [9.769, 7.136, 1.03], [2.344, 9.34, 5.499], [7.827, 8.452, 5.397], [9.258, 10.125, 7.504], [4.902, 9.97, 10.116], [2.587, 9.038, 0.451], [8.593, 4.205, 9.596], [4.001, 5.508, 2.269], [7.737, 9.622, 0.224], [0.92, 6.138, 3.491], [6.688, 0.155, 2.866]], "Sn": [[3.642, 8.571, 9.61], [4.411, 4.937, 4.194], [3.59, 10.087, 4.113], [0.583, 8.032, 0.196], [8.282, 8.87, 8.841], [2.171, 0.101, 1.38], [0.115, 0.946, 6.842], [7.207, 4.539, 2.694], [9.757, 8.801, 5.984], [2.12, 2.015, 4.015], [7.631, 7.567, 0.85], [1.767, 7.593, 4.679], [7.359, 2.693, 10.199], [9.839, 6.714, 3.078], [5.884, 10.452, 0.985], [9.666, 2.846, 2.294], [10.413, 3.431, 9.765], [6.084, 1.731, 3.983], [7.468, 6.431, 5.866]], "Zn": [[10.594, 6.148, 7.552], [6.228, 3.126, 6.86], [5.037, 5.131, 0.35], [10.635, 10.331, 3.349], [7.304, 5.456, 8.823], [5.459, 0.6, 8.912], [5.524, 8.847, 6.846], [0.928, 4.653, 4.675], [1.786, 3.598, 7.198], [4.187, 3.359, 9.142], [1.869, 8.944, 7.371], [4.294, 5.85, 6.94], [7.81, 0.686, 7.125], [2.137, 1.085, 9.087]]}}, "structure_relaxed_by_dft": {"cubic_cell_side_angstrom": 10.816, "positions_angstrom": {"In": [[9.877, 0.004, 0.241], [2.135, 4.247, 1.661], [3.698, 7.447, 1.585], [6.741, 8.982, 3.669], [9.199, 3.706, 5.614], [2.285, 5.707, 9.677]], "O": [[5.907, 4.189, 9.65], [2.612, 3.965, 3.911], [9.163, 5.913, 4.911], [9.171, 4.885, 2.515], [6.35, 5.821, 4.152], [0.609, 7.6, 6.448], [2.341, 2.134, 2.006], [3.791, 8.489, 7.661], [5.947, 6.867, 7.067], [5.996, 1.363, 0.037], [7.65, 4.641, 6.859], [8.104, 7.757, 2.782], [4.851, 4.133, 5.957], [7.984, 3.001, 3.953], [9.2, 1.716, 10.091], [0.311, 5.23, 9.181], [0.216, 4.564, 6.416], [3.114, 4.752, 8.007], [1.136, 0.722, 10.658], [4.234, 6.832, 10.377], [10.563, 8.353, 4.057], [5.198, 9.29, 4.945], [3.277, 4.145, 10.728], [5.461, 3.425, 3.087], [6.69, 9.881, 7.994], [0.76, 2.449, 8.452], [10.335, 10.599, 5.268], [9.74, 0.86, 2.183], [1.686, 7.739, 9.195], [2.897, 8.364, 3.187], [6.69, 5.766, 1.19], [3.268, 6.32, 5.25], [0.364, 9.566, 1.513], [1.727, 6.414, 0.848], [4.05, 1.23, 4.399], [8.946, 7.349, 7.412], [0.087, 2.971, 3.891], [1.727, 0.079, 3.424], [4.071, 10.613, 2.054], [5.768, 8.456, 1.699], [1.635, 2.001, 5.955], [3.842, 1.614, 8.536], [10.032, 9.044, 9.848], [0.165, 3.552, 0.875], [1.235, 10.591, 7.946], [6.532, 1.424, 5.822], [9.295, 2.017, 6.782], [7.793, 3.039, 1.35], [6.808, 1.97, 8.335], [7.435, 7.22, 9.69], [9.746, 7.109, 1.009], [2.339, 9.331, 5.49], [7.81, 8.445, 5.389], [9.249, 10.109, 7.496], [4.887, 9.958, 10.091], [2.577, 9.03, 0.438], [8.577, 4.209, 9.578], [4.001, 5.502, 2.258], [7.728, 9.622, 0.219], [0.929, 6.12, 3.466], [6.675, 0.156, 2.862]], "Sn": [[3.635, 8.556, 9.586], [4.403, 4.939, 4.186], [3.579, 10.073, 4.105], [0.578, 8.009, 0.183], [8.266, 8.854, 8.819], [2.158, 0.104, 1.382], [0.115, 0.938, 6.849], [7.186, 4.53, 2.687], [9.741, 8.779, 5.971], [2.112, 2.014, 4.012], [7.616, 7.559, 0.844], [1.763, 7.582, 4.663], [7.342, 2.696, 10.178], [9.827, 6.698, 3.06], [5.867, 10.447, 0.98], [9.642, 2.84, 2.296], [10.392, 3.423, 9.753], [6.076, 1.732, 3.981], [7.461, 6.417, 5.855]], "Zn": [[10.577, 6.133, 7.551], [6.209, 3.122, 6.854], [5.027, 5.113, 0.358], [10.595, 10.31, 3.346], [7.28, 5.455, 8.791], [5.449, 0.595, 8.873], [5.519, 8.829, 6.826], [0.936, 4.654, 4.679], [1.796, 3.583, 7.186], [4.184, 3.349, 9.127], [1.865, 8.915, 7.36], [4.287, 5.861, 6.94], [7.802, 0.688, 7.114], [2.145, 1.078, 9.086]]}}, "run_times": ["r²SCAN response to a field in our DFT code, 4 runs (100 to 103 atoms): 29 to 36 s each on one H100."]}